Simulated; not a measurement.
{"material": "amorphous Ge₀.₇Si₀.₃O₂ on Ge₇Sn", "family": "amorphous insulators on silicon, germanium and other cubic channels", "design": {"channel": "Ge7Sn", "host": "Ge", "guest": "Si", "share": 0.3, "nitrogen": 0}, "what": "one periodic stack of amorphous Ge₀.₇Si₀.₃O₂ and Ge₇Sn(001), with two interfaces", "formula": "Sn12Ge111O116Si15", "method": "A stack is periodic, with two abrupt interfaces on Ge₇Sn(001), and has no native oxide, interlayer, hydrogen or fixed charge. The insulator has just enough extra anions to take the electrons of the faces' cut bonds. The channel is an unstrained, ordered cell of eight atoms, and not a random alloy. The insulator was melted and quenched between the faces by the learned potential PET-MAD, with every mass set to 25 u, under restraints that keep the channel whole, its back bonds free of anions, the anions apart and the film unpolarised. Then r²SCAN relaxed it for up to about eight steps at one k-point, with the channel's inner planes held, and lined up the two sides by the potentials at their atoms. The insulator's edges are medians over 6 cells of the glass alone, which PET-MAD quenched and r²SCAN relaxed. They are from PBE0 with 1/ε∞ of exact exchange, in one snapshot of PET-MAD's zero-point and 300 K vibrations. The channel's edges are HSE06's at r²SCAN's lattice, with the valence edge raised as spin–orbit coupling raises r²SCAN's. The code is our DFT code, but for the channel's lattice and spin–orbit shift and the glass's ε∞, which are VASP's.", "check_against_measurements": {"summary": "This method failed its check, against internal photoemission from one group on 12 channels and photoemission from seven groups on silicon. Between channels, a change in the insulator's conduction edge over the channel's valence edge was 0.68 eV off (root mean square), where 0.5 was allowed and predicting no change gives 0.70. A change of insulator was 0.69 eV off for electrons, against 0.64, and 0.87 for holes, against 0.92. Without silica, both were about twice as far off as predicting no change. Against internal photoemission, the conduction edges of insulators other than silica lay 0.5 eV too low on silicon, on average, and 0.5 eV too high on germanium. Barriers for holes were 0.7 eV too high on average, and Al₂O₃'s and HfO₂'s on silicon 0.9 to 2.3 eV too high. Nine of the alloy channels weren't compared, SiGe among them. The channel's gap, which the barrier for electrons subtracts, is unchecked, as are the density, the permittivity and the bonds.", "properties": {}}, "caveats": ["The potential feels no long-range field, and it sets where the ions near the interface end up, and so the interface's dipole. Melting eight pairs again in r²SCAN moved their mean barriers by up to 0.7 eV, and the standard errors leave that out.", "A stack has a gap if r²SCAN gives it over 0.3 eV at its one k-point. The others are averaged in, and the mean is unsound if they are the majority.", "By our own rule, a cell is partly crystallised if its cations' strongest Bragg peak is over half a perfect crystal's. Glassy ones have 0.15 to 0.4 of it, and some lie between.", "The hybrid's gaps of these glasses can miss those of real films by about 2 eV either way. Silica's is 9.9 eV against a measured 8.9 (Afanas'ev and Stesmans, 2000)."], "caution": "Some of these results are doubtful; see the notes after them.", "this_stack": {"electron_barrier_ev": 3.295, "hole_barrier_ev": 4.133, "r2scan_gap_at_one_k_point_ev": 0.065}, "mean_of_all_stacks": {"electron_barrier_ev": 2.435, "hole_barrier_ev": 4.993, "percent_with_a_gap": 50.0}, "partly_crystallised": false, "strongest_bragg_peak_of_the_cations": 0.148, "mean_atom_of_the_channel_faces": {"bonds_to_insulator_anions": 2.375, "bonds_to_insulator_cations": 0.0, "bonds_along_the_face": 0.0, "share_with_under_four_bonds": 0.0}, "largest_force_left_ev_angstrom": 0.076, "quench_ps": 13.8, "structure_from_learned_potential": {"lattice_angstrom": [[11.592, 0.0, 0.0], [0.0, 11.592, 0.0], [0.0, 0.0, 36.026]], "sites_fractional": [["Ge", 0.0626, 0.0481, 0.4076], ["Ge", 0.2475, 0.2735, 0.4192], ["Ge", 0.9592, 0.4602, 0.4038], ["Ge", 0.2623, 0.7814, 0.4003], ["Ge", 0.4829, 0.9795, 0.4015], ["Ge", 0.7771, 0.2348, 0.4141], ["Ge", 0.549, 0.5385, 0.4016], ["Ge", 0.7337, 0.7861, 0.411], ["Ge", 0.1189, 0.3658, 0.3652], ["Sn", 0.3726, 0.149, 0.3668], ["Ge", 0.1346, 0.8974, 0.3619], ["Sn", 0.3687, 0.6158, 0.3651], ["Ge", 0.6374, 0.3938, 0.3588], ["Sn", 0.8798, 0.1095, 0.3645], ["Ge", 0.618, 0.874, 0.3608], ["Sn", 0.8774, 0.6489, 0.3713], ["Ge", 0.0005, 0.2498, 0.3219], ["Ge", 0.2586, 0.0098, 0.3211], ["Ge", 0.0089, 0.7623, 0.3246], ["Ge", 0.2387, 0.4895, 0.3232], ["Ge", 0.5102, 0.2615, 0.3226], ["Ge", 0.7436, 0.9926, 0.3216], ["Ge", 0.4973, 0.7469, 0.3221], ["Ge", 0.7646, 0.5163, 0.3217], ["Ge", 0.125, 0.125, 0.2829], ["Ge", 0.375, 0.375, 0.2829], ["Ge", 0.125, 0.625, 0.2829], ["Ge", 0.375, 0.875, 0.2829], ["Ge", 0.625, 0.125, 0.2829], ["Ge", 0.875, 0.375, 0.2829], ["Ge", 0.625, 0.625, 0.2829], ["Ge", 0.875, 0.875, 0.2829], ["Ge", 0.0041, 0.9959, 0.244], ["Ge", 0.2459, 0.2541, 0.244], ["Ge", 0.0041, 0.4959, 0.244], ["Ge", 0.2459, 0.7541, 0.244], ["Ge", 0.5041, 0.9959, 0.244], ["Ge", 0.7459, 0.2541, 0.244], ["Ge", 0.5041, 0.4959, 0.244], ["Ge", 0.7459, 0.7541, 0.244], ["Ge", 0.125, 0.375, 0.2024], ["Sn", 0.375, 0.125, 0.2024], ["Ge", 0.125, 0.875, 0.2024], ["Sn", 0.375, 0.625, 0.2024], ["Ge", 0.625, 0.375, 0.2024], ["Sn", 0.875, 0.125, 0.2024], ["Ge", 0.625, 0.875, 0.2024], ["Sn", 0.875, 0.625, 0.2024], ["Ge", 0.0041, 0.2541, 0.1609], ["Ge", 0.2459, 0.9959, 0.1609], ["Ge", 0.0041, 0.7541, 0.1609], ["Ge", 0.2459, 0.4959, 0.1609], ["Ge", 0.5041, 0.2541, 0.1609], ["Ge", 0.7459, 0.9959, 0.1609], ["Ge", 0.5041, 0.7541, 0.1609], ["Ge", 0.7459, 0.4959, 0.1609], ["Ge", 0.125, 0.125, 0.122], ["Ge", 0.375, 0.375, 0.122], ["Ge", 0.125, 0.625, 0.122], ["Ge", 0.375, 0.875, 0.122], ["Ge", 0.625, 0.125, 0.122], ["Ge", 0.875, 0.375, 0.122], ["Ge", 0.625, 0.625, 0.122], ["Ge", 0.875, 0.875, 0.122], ["Ge", 0.0082, 0.99, 0.0823], ["Ge", 0.2432, 0.26, 0.0813], ["Ge", 0.9938, 0.508, 0.0833], ["Ge", 0.2592, 0.7413, 0.0824], ["Ge", 0.498, 0.9971, 0.0831], ["Ge", 0.754, 0.241, 0.0851], ["Ge", 0.5058, 0.4913, 0.0809], ["Ge", 0.743, 0.7566, 0.0822], ["Ge", 0.1145, 0.3874, 0.044], ["Sn", 0.3695, 0.1287, 0.0381], ["Ge", 0.1313, 0.8615, 0.0442], ["Sn", 0.3953, 0.6267, 0.0332], ["Ge", 0.6303, 0.355, 0.0464], ["Sn", 0.8541, 0.0905, 0.0413], ["Ge", 0.6424, 0.9018, 0.044], ["Sn", 0.8614, 0.6233, 0.0375], ["Ge", 0.9758, 0.2591, 0.0135], ["Ge", 0.2488, 0.9191, 0.9896], ["Ge", 0.0298, 0.7296, 0.0023], ["Ge", 0.1759, 0.5038, 0.9872], ["Ge", 0.5388, 0.2245, 0.0019], ["Ge", 0.7522, 0.0513, 0.9767], ["Ge", 0.5118, 0.8003, 0.9998], ["Ge", 0.7598, 0.4492, 0.0036], ["O", 0.2196, 0.3873, 0.4516], ["O", 0.0242, 0.4739, 0.7525], ["O", 0.6403, 0.2881, 0.7565], ["Ge", 0.8546, 0.0111, 0.4548], ["O", 0.3522, 0.8926, 0.4872], ["Ge", 0.0112, 0.346, 0.6136], ["O", 0.5897, 0.9808, 0.637], ["O", 0.3923, 0.2452, 0.4406], ["O", 0.6989, 0.4708, 0.959], ["Ge", 0.19, 0.9223, 0.7293], ["Ge", 0.8969, 0.0385, 0.5396], ["O", 0.1984, 0.3941, 0.7145], ["O", 0.7619, 0.9045, 0.9629], ["Ge", 0.8478, 0.8602, 0.6477], ["O", 0.547, 0.997, 0.4462], ["Ge", 0.7594, 0.366, 0.7741], ["O", 0.2697, 0.2427, 0.665], ["O", 0.5924, 0.2779, 0.4938], ["O", 0.2539, 0.1843, 0.5273], ["O", 0.5196, 0.4628, 0.4488], ["O", 0.4732, 0.4578, 0.5268], ["O", 0.1981, 0.9029, 0.9439], ["O", 0.3561, 0.0433, 0.5777], ["O", 0.17, 0.0591, 0.7095], ["O", 0.8779, 0.2774, 0.7743], ["O", 0.2332, 0.4645, 0.6456], ["O", 0.2098, 0.7526, 0.5244], ["O", 0.4229, 0.7689, 0.8546], ["O", 0.6306, 0.6222, 0.5004], ["Ge", 0.8927, 0.059, 0.9029], ["Si", 0.0806, 0.8515, 0.9252], ["O", 0.8434, 0.7588, 0.6114], ["O", 0.8261, 0.3799, 0.4094], ["O", 0.7961, 0.6664, 0.9453], ["O", 0.1769, 0.6482, 0.8292], ["Ge", 0.4087, 0.3938, 0.8707], ["Ge", 0.1118, 0.2198, 0.5381], ["O", 0.3653, 0.2772, 0.8441], ["O", 0.266, 0.2968, 0.9758], ["O", 0.7407, 0.4166, 0.8206], ["Si", 0.4358, 0.6404, 0.8359], ["O", 0.9381, 0.7077, 0.7564], ["O", 0.3306, 0.9109, 0.7457], ["Ge", 0.4655, 0.9243, 0.6578], ["O", 0.4478, 0.2446, 0.5608], ["O", 0.7001, 0.8746, 0.8213], ["Si", 0.0857, 0.7522, 0.671], ["O", 0.1002, 0.9032, 0.7679], ["O", 0.8215, 0.1219, 0.9401], ["O", 0.6224, 0.2611, 0.4162], ["O", 0.1901, 0.0246, 0.6312], ["O", 0.0046, 0.9899, 0.4488], ["O", 0.1207, 0.7787, 0.889], ["O", 0.1115, 0.2682, 0.77], ["O", 0.8224, 0.1623, 0.4547], ["Si", 0.778, 0.5364, 0.928], ["O", 0.5578, 0.382, 0.8707], ["O", 0.7018, 0.1112, 0.7006], ["Si", 0.2387, 0.6011, 0.7916], ["Ge", 0.7546, 0.2431, 0.5889], ["O", 0.3479, 0.3813, 0.9144], ["Si", 0.0754, 0.6995, 0.8548], ["Ge", 0.1043, 0.4337, 0.4795], ["O", 0.176, 0.6629, 0.7565], ["O", 0.5184, 0.8308, 0.692], ["O", 0.6719, 0.3442, 0.5639], ["Ge", 0.1551, 0.5608, 0.6176], ["O", 0.1666, 0.6509, 0.0003], ["O", 0.3373, 0.018, 0.8605], ["O", 0.1381, 0.5535, 0.5058], ["O", 0.0129, 0.6864, 0.5546], ["Ge", 0.6951, 0.0738, 0.6536], ["O", 0.0094, 0.5896, 0.8731], ["Ge", 0.1831, 0.1804, 0.9609], ["Ge", 0.446, 0.9185, 0.848], ["O", 0.7965, 0.1325, 0.5589], ["O", 0.372, 0.5368, 0.8597], ["O", 0.2137, 0.5831, 0.5736], ["O", 0.5674, 0.7594, 0.9555], ["O", 0.1005, 0.2642, 0.5842], ["O", 0.6628, 0.8744, 0.7472], ["Ge", 0.0427, 0.6146, 0.7384], ["O", 0.0583, 0.3209, 0.659], ["O", 0.0555, 0.3256, 0.5087], ["Si", 0.7306, 0.9329, 0.7813], ["O", 0.1391, 0.7035, 0.6325], ["O", 0.1312, 0.5076, 0.9406], ["O", 0.4928, 0.3261, 0.9677], ["Ge", 0.7068, 0.7858, 0.9386], ["O", 0.1512, 0.1726, 0.8441], ["Si", 0.1385, 0.6424, 0.5405], ["Si", 0.695, 0.9136, 0.8642], ["O", 0.0871, 0.3598, 0.8827], ["O", 0.787, 0.7442, 0.5367], ["O", 0.5831, 0.8633, 0.5122], ["Si", 0.3685, 0.3774, 0.9581], ["Ge", 0.7224, 0.6256, 0.7642], ["O", 0.0227, 0.4949, 0.6074], ["Ge", 0.5474, 0.3288, 0.5379], ["Ge", 0.2523, 0.0932, 0.6691], ["Ge", 0.4052, 0.0193, 0.7683], ["O", 0.8264, 0.9759, 0.5011], ["O", 0.7672, 0.4869, 0.7462], ["O", 0.6357, 0.6502, 0.4168], ["O", 0.3077, 0.1151, 0.789], ["Ge", 0.5024, 0.5549, 0.4915], ["O", 0.0136, 0.7732, 0.9556], ["O", 0.3774, 0.8572, 0.6256], ["O", 0.4939, 0.1016, 0.7405], ["O", 0.7978, 0.951, 0.4135], ["O", 0.7466, 0.8251, 0.6808], ["O", 0.7215, 0.547, 0.8877], ["O", 0.4576, 0.0835, 0.5124], ["Ge", 0.5256, 0.3012, 0.4517], ["O", 0.3861, 0.8647, 0.4112], ["O", 0.3343, 0.4989, 0.9802], ["O", 0.9964, 0.9557, 0.913], ["O", 0.5697, 0.6003, 0.8312], ["O", 0.9634, 0.1738, 0.8826], ["O", 0.2533, 0.0783, 0.9907], ["O", 0.3725, 0.6396, 0.7955], ["O", 0.1839, 0.8147, 0.6956], ["O", 0.1588, 0.1508, 0.4287], ["Si", 0.1413, 0.3939, 0.7558], ["O", 0.94, 0.9223, 0.5669], ["Ge", 0.9799, 0.8278, 0.7833], ["O", 0.6756, 0.1983, 0.6269], ["Ge", 0.6487, 0.4853, 0.8507], ["O", 0.1825, 0.1663, 0.9134], ["Ge", 0.8986, 0.7774, 0.5666], ["O", 0.9941, 0.4825, 0.4507], ["O", 0.612, 0.1126, 0.9775], ["Ge", 0.4873, 0.9561, 0.4894], ["O", 0.399, 0.9006, 0.9889], ["O", 0.7928, 0.0107, 0.8709], ["O", 0.7605, 0.7885, 0.4595], ["O", 0.2269, 0.4627, 0.7849], ["O", 0.4828, 0.9434, 0.8019], ["O", 0.5661, 0.9615, 0.8739], ["O", 0.3908, 0.6437, 0.4787], ["O", 0.0274, 0.1006, 0.5275], ["O", 0.9852, 0.8469, 0.6664], ["O", 0.7038, 0.0699, 0.78], ["Si", 0.6429, 0.7978, 0.7095], ["Ge", 0.2967, 0.1452, 0.8359], ["O", 0.3919, 0.0416, 0.6769], ["O", 0.0406, 0.6329, 0.6909], ["O", 0.6503, 0.6646, 0.7214], ["O", 0.8253, 0.0078, 0.6391], ["Ge", 0.2656, 0.9303, 0.5985], ["Ge", 0.9916, 0.1766, 0.7837], ["Si", 0.0938, 0.2204, 0.882], ["Ge", 0.0317, 0.4806, 0.9054], ["Si", 0.374, 0.1341, 0.5452], ["Ge", 0.2907, 0.7574, 0.4843], ["O", 0.0408, 0.2013, 0.972], ["O", 0.8673, 0.3213, 0.607], ["O", 0.716, 0.8032, 0.8909], ["O", 0.8691, 0.9235, 0.777], ["Ge", 0.6374, 0.1441, 0.7435], ["O", 0.9918, 0.78, 0.8293], ["O", 0.8712, 0.3499, 0.993], ["O", 0.8982, 0.4653, 0.926], ["Ge", 0.6899, 0.7619, 0.5012], ["Si", 0.1901, 0.3552, 0.6715], ["O", 0.2041, 0.7479, 0.4445]]}, "structure_after_r2scan": {"lattice_angstrom": [[11.592, 0.0, 0.0], [0.0, 11.592, 0.0], [0.0, 0.0, 36.026]], "sites_fractional": [["Ge", 0.0557, 0.0419, 0.4066], ["Ge", 0.2539, 0.2595, 0.418], ["Ge", 0.9604, 0.4523, 0.4044], ["Ge", 0.2632, 0.7766, 0.3996], ["Ge", 0.4859, 0.9724, 0.4017], ["Ge", 0.7761, 0.2287, 0.4157], ["Ge", 0.5516, 0.5274, 0.401], ["Ge", 0.7383, 0.773, 0.4126], ["Ge", 0.1203, 0.3611, 0.3654], ["Sn", 0.3802, 0.1435, 0.3667], ["Ge", 0.133, 0.893, 0.3616], ["Sn", 0.3712, 0.6113, 0.3645], ["Ge", 0.6443, 0.3858, 0.3584], ["Sn", 0.8786, 0.1169, 0.3627], ["Ge", 0.6224, 0.867, 0.3619], ["Sn", 0.8793, 0.6414, 0.3715], ["Ge", 0.0024, 0.2525, 0.3211], ["Ge", 0.2574, 0.0091, 0.3216], ["Ge", 0.0071, 0.7596, 0.324], ["Ge", 0.2369, 0.4877, 0.3225], ["Ge", 0.5111, 0.2626, 0.3219], ["Ge", 0.7426, 0.9905, 0.3219], ["Ge", 0.4988, 0.747, 0.3221], ["Ge", 0.7625, 0.5148, 0.3215], ["Ge", 0.125, 0.125, 0.2829], ["Ge", 0.375, 0.375, 0.2829], ["Ge", 0.125, 0.625, 0.2829], ["Ge", 0.375, 0.875, 0.2829], ["Ge", 0.625, 0.125, 0.2829], ["Ge", 0.875, 0.375, 0.2829], ["Ge", 0.625, 0.625, 0.2829], ["Ge", 0.875, 0.875, 0.2829], ["Ge", 0.0041, 0.9959, 0.244], ["Ge", 0.2459, 0.2541, 0.244], ["Ge", 0.0041, 0.4959, 0.244], ["Ge", 0.2459, 0.7541, 0.244], ["Ge", 0.5041, 0.9959, 0.244], ["Ge", 0.7459, 0.2541, 0.244], ["Ge", 0.5041, 0.4959, 0.244], ["Ge", 0.7459, 0.7541, 0.244], ["Ge", 0.125, 0.375, 0.2024], ["Sn", 0.375, 0.125, 0.2024], ["Ge", 0.125, 0.875, 0.2024], ["Sn", 0.375, 0.625, 0.2024], ["Ge", 0.625, 0.375, 0.2024], ["Sn", 0.875, 0.125, 0.2024], ["Ge", 0.625, 0.875, 0.2024], ["Sn", 0.875, 0.625, 0.2024], ["Ge", 0.0041, 0.2541, 0.1609], ["Ge", 0.2459, 0.9959, 0.1609], ["Ge", 0.0041, 0.7541, 0.1609], ["Ge", 0.2459, 0.4959, 0.1609], ["Ge", 0.5041, 0.2541, 0.1609], ["Ge", 0.7459, 0.9959, 0.1609], ["Ge", 0.5041, 0.7541, 0.1609], ["Ge", 0.7459, 0.4959, 0.1609], ["Ge", 0.125, 0.125, 0.122], ["Ge", 0.375, 0.375, 0.122], ["Ge", 0.125, 0.625, 0.122], ["Ge", 0.375, 0.875, 0.122], ["Ge", 0.625, 0.125, 0.122], ["Ge", 0.875, 0.375, 0.122], ["Ge", 0.625, 0.625, 0.122], ["Ge", 0.875, 0.875, 0.122], ["Ge", 0.0088, 0.9905, 0.0827], ["Ge", 0.2435, 0.26, 0.0819], ["Ge", 0.9936, 0.508, 0.0835], ["Ge", 0.26, 0.7402, 0.0824], ["Ge", 0.4994, 0.9931, 0.0834], ["Ge", 0.7543, 0.2415, 0.0854], ["Ge", 0.5061, 0.4906, 0.0812], ["Ge", 0.7408, 0.7575, 0.0821], ["Ge", 0.1151, 0.3865, 0.0447], ["Sn", 0.373, 0.1302, 0.0399], ["Ge", 0.1348, 0.865, 0.045], ["Sn", 0.4005, 0.6303, 0.034], ["Ge", 0.6339, 0.3579, 0.0466], ["Sn", 0.8597, 0.0969, 0.0413], ["Ge", 0.6449, 0.9042, 0.044], ["Sn", 0.863, 0.6269, 0.0367], ["Ge", 0.9776, 0.2629, 0.0135], ["Ge", 0.2501, 0.9236, 0.99], ["Ge", 0.034, 0.7333, 0.0031], ["Ge", 0.177, 0.5033, 0.99], ["Ge", 0.5401, 0.2262, 0.0033], ["Ge", 0.7545, 0.0527, 0.9787], ["Ge", 0.5134, 0.8029, 0.0002], ["Ge", 0.7632, 0.4518, 0.0033], ["O", 0.2226, 0.382, 0.4473], ["O", 0.0189, 0.473, 0.7547], ["O", 0.6393, 0.283, 0.7576], ["Ge", 0.851, 0.001, 0.4555], ["O", 0.3511, 0.8833, 0.4877], ["Ge", 0.0113, 0.3407, 0.6094], ["O", 0.5843, 0.9908, 0.6385], ["O", 0.3899, 0.2306, 0.4452], ["O", 0.7002, 0.4729, 0.9589], ["Ge", 0.1864, 0.9197, 0.7291], ["Ge", 0.8835, 0.0282, 0.5413], ["O", 0.1822, 0.3875, 0.7136], ["O", 0.7649, 0.9032, 0.9668], ["Ge", 0.8482, 0.8526, 0.6478], ["O", 0.5436, 0.9934, 0.447], ["Ge", 0.7573, 0.3635, 0.7744], ["O", 0.2602, 0.2367, 0.6651], ["O", 0.5914, 0.2711, 0.4953], ["O", 0.246, 0.1549, 0.5264], ["O", 0.5181, 0.4512, 0.448], ["O", 0.4655, 0.4495, 0.5259], ["O", 0.1915, 0.914, 0.9452], ["O", 0.3564, 0.0374, 0.5807], ["O", 0.1615, 0.0545, 0.7089], ["O", 0.8761, 0.2757, 0.7761], ["O", 0.2225, 0.459, 0.6458], ["O", 0.2077, 0.7404, 0.5229], ["O", 0.4214, 0.7681, 0.854], ["O", 0.6295, 0.6064, 0.5008], ["Ge", 0.8901, 0.0609, 0.9027], ["Si", 0.0796, 0.8544, 0.9253], ["O", 0.8513, 0.7477, 0.6126], ["O", 0.8301, 0.3724, 0.4138], ["O", 0.7992, 0.6673, 0.9456], ["O", 0.1796, 0.6461, 0.8302], ["Ge", 0.4091, 0.3962, 0.8725], ["Ge", 0.1106, 0.211, 0.5369], ["O", 0.3647, 0.2737, 0.8492], ["O", 0.2665, 0.3, 0.977], ["O", 0.7375, 0.4147, 0.8209], ["Si", 0.4342, 0.6396, 0.8354], ["O", 0.9348, 0.706, 0.7574], ["O", 0.325, 0.9119, 0.7474], ["Ge", 0.4618, 0.9252, 0.6581], ["O", 0.4319, 0.2398, 0.5594], ["O", 0.699, 0.8715, 0.8221], ["Si", 0.0838, 0.7475, 0.6719], ["O", 0.0988, 0.9007, 0.7684], ["O", 0.8178, 0.1201, 0.9403], ["O", 0.6215, 0.2445, 0.4186], ["O", 0.1821, 0.0149, 0.6309], ["O", 1.0, 0.9798, 0.4475], ["O", 0.1249, 0.7838, 0.8894], ["O", 0.1084, 0.2678, 0.7723], ["O", 0.8205, 0.1516, 0.4553], ["Si", 0.7789, 0.5385, 0.9277], ["O", 0.5582, 0.3853, 0.8726], ["O", 0.7107, 0.1044, 0.7025], ["Si", 0.2373, 0.5993, 0.7916], ["Ge", 0.7504, 0.2316, 0.5876], ["O", 0.3505, 0.3946, 0.9169], ["Si", 0.08, 0.7009, 0.8557], ["Ge", 0.1105, 0.4234, 0.4773], ["O", 0.1706, 0.6631, 0.7578], ["O", 0.5172, 0.8356, 0.6932], ["O", 0.6589, 0.332, 0.5662], ["Ge", 0.1469, 0.5564, 0.6176], ["O", 0.1677, 0.651, 0.0018], ["O", 0.336, 0.0152, 0.8599], ["O", 0.1431, 0.5357, 0.507], ["O", 0.0095, 0.6758, 0.552], ["Ge", 0.6994, 0.0711, 0.655], ["O", 0.0159, 0.5931, 0.8759], ["Ge", 0.1859, 0.1824, 0.9618], ["Ge", 0.4459, 0.9173, 0.8472], ["O", 0.7699, 0.1068, 0.5608], ["O", 0.3709, 0.5367, 0.8595], ["O", 0.2096, 0.5786, 0.5743], ["O", 0.5722, 0.7599, 0.9566], ["O", 0.1163, 0.2763, 0.5807], ["O", 0.6673, 0.8693, 0.7474], ["Ge", 0.0388, 0.6123, 0.7393], ["O", 0.0488, 0.3107, 0.6557], ["O", 0.0623, 0.3066, 0.5028], ["Si", 0.7305, 0.9291, 0.782], ["O", 0.1334, 0.6987, 0.6331], ["O", 0.1273, 0.5003, 0.9443], ["O", 0.4935, 0.3269, 0.969], ["Ge", 0.7118, 0.7889, 0.94], ["O", 0.1517, 0.171, 0.8449], ["Si", 0.1371, 0.6314, 0.5397], ["Si", 0.695, 0.9168, 0.8644], ["O", 0.0913, 0.3609, 0.8838], ["O", 0.7766, 0.7328, 0.5402], ["O", 0.5828, 0.8476, 0.5095], ["Si", 0.3699, 0.3812, 0.9602], ["Ge", 0.7164, 0.6222, 0.7635], ["O", 0.0138, 0.4915, 0.6074], ["Ge", 0.5378, 0.3204, 0.5384], ["Ge", 0.2434, 0.0868, 0.6679], ["Ge", 0.405, 0.0201, 0.7677], ["O", 0.8231, 0.9633, 0.5014], ["O", 0.7625, 0.4832, 0.746], ["O", 0.6244, 0.6484, 0.4166], ["O", 0.3161, 0.1235, 0.7893], ["Ge", 0.4999, 0.5443, 0.4904], ["O", 0.0181, 0.7714, 0.9559], ["O", 0.3762, 0.8518, 0.627], ["O", 0.4966, 0.096, 0.7391], ["O", 0.7838, 0.9337, 0.4175], ["O", 0.7426, 0.8194, 0.6798], ["O", 0.7204, 0.5518, 0.8878], ["O", 0.46, 0.0691, 0.5152], ["Ge", 0.5242, 0.2884, 0.453], ["O", 0.3822, 0.8642, 0.4109], ["O", 0.3357, 0.5, 0.9838], ["O", 0.9885, 0.9525, 0.9132], ["O", 0.5682, 0.6, 0.8313], ["O", 0.966, 0.1762, 0.8848], ["O", 0.2578, 0.0817, 0.9916], ["O", 0.3715, 0.6372, 0.795], ["O", 0.1828, 0.8086, 0.6966], ["O", 0.153, 0.1441, 0.4264], ["Si", 0.1358, 0.3919, 0.756], ["O", 0.9343, 0.9113, 0.5669], ["Ge", 0.9795, 0.8253, 0.7841], ["O", 0.6978, 0.2033, 0.6317], ["Ge", 0.648, 0.4866, 0.8511], ["O", 0.1864, 0.1686, 0.9143], ["Ge", 0.8969, 0.7654, 0.5665], ["O", 0.0018, 0.4839, 0.4501], ["O", 0.6131, 0.1136, 0.9794], ["Ge", 0.4867, 0.9459, 0.4896], ["O", 0.3989, 0.8987, 0.9869], ["O", 0.7899, 0.0182, 0.8698], ["O", 0.771, 0.7595, 0.461], ["O", 0.2252, 0.4614, 0.7838], ["O", 0.4832, 0.9436, 0.8013], ["O", 0.5645, 0.9593, 0.874], ["O", 0.3913, 0.6356, 0.4763], ["O", 0.0082, 0.1034, 0.532], ["O", 0.9825, 0.842, 0.669], ["O", 0.7015, 0.0655, 0.7813], ["Si", 0.6407, 0.7958, 0.7093], ["Ge", 0.2976, 0.1445, 0.8364], ["O", 0.3818, 0.0368, 0.6783], ["O", 0.0383, 0.6285, 0.6919], ["O", 0.6449, 0.6619, 0.721], ["O", 0.8249, 0.9995, 0.6393], ["Ge", 0.2632, 0.9206, 0.5981], ["Ge", 0.9894, 0.1719, 0.7815], ["Si", 0.0969, 0.2211, 0.8827], ["Ge", 0.0341, 0.4801, 0.9068], ["Si", 0.3692, 0.1203, 0.546], ["Ge", 0.2906, 0.7481, 0.4834], ["O", 0.0431, 0.198, 0.9731], ["O", 0.8798, 0.3042, 0.5913], ["O", 0.7238, 0.8124, 0.8928], ["O", 0.8694, 0.9226, 0.7792], ["Ge", 0.6394, 0.1393, 0.7439], ["O", 0.9943, 0.7781, 0.8301], ["O", 0.8758, 0.355, 0.9923], ["O", 0.8973, 0.465, 0.9251], ["Ge", 0.691, 0.7453, 0.5014], ["Si", 0.1784, 0.348, 0.6705], ["O", 0.2039, 0.7413, 0.4435]]}, "definitions": "The barrier for holes is the channel's valence edge less the insulator's, and that for electrons is the insulator's conduction edge less the channel's. By our own rule, the glass's valence edge passes over one filled level for every 20 anions, which in oxides usually puts it 0.2 to 0.7 eV under the highest, and with nitrogen can put it further. Its conduction edge passes over up to as many empty levels that are spread over fewer than ten atoms.", "notes_on_the_results": {"caveats": ["The channel has next to no gap in this calculation, and any that the real one has would lower the barrier for electrons."]}, "run_times": ["r²SCAN and HSE06 on the channel's crystal in our DFT code (8 atoms): 55 s on 16 vCPUs (Intel Xeon).", "melt, quench and vibrations of the glass with PET-MAD, 6 runs (111 atoms): 1,515 to 1,641 s each on 4 vCPUs (AMD EPYC).", "r²SCAN relaxation of the glass in our DFT code, 6 runs (111 atoms): 100 to 684 s each on 16 vCPUs (AMD EPYC).", "levels of the glass in our DFT code, once with HSE06 and twice with dielectric-dependent PBE0, 6 runs (111 atoms): 326 to 715 s each on 16 vCPUs (AMD EPYC, Intel Xeon).", "melt and quench of the insulator on the channel with PET-MAD, 10 runs (254 atoms): 689 to 1,844 s each on 16 vCPUs (AMD EPYC, Intel Xeon).", "r²SCAN relaxation of the stack in our DFT code, 10 runs (254 atoms): 304 to 1,324 s each on 16 vCPUs (AMD EPYC, Intel Xeon)."]}